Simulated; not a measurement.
{"formula": "Tl2(SeO3)3", "space_group": "P2_1/c", "property": "refractive index and optical absorption", "method": {"name": "r²SCAN+rVV10 by independent particles, moved to HSE06's gap, without excitons, local fields, phonons or spin–orbit coupling", "program": "dft", "known_error": "In our tests on 54 crystals with direct gaps over 1.2 eV, it missed the refractive index measured below the gap by 3% on average, while Abbe numbers were about a quarter too high, and absorption near the edge was often only half the measured."}, "notes": ["Local fields would lower the index and the absorption most for light polarised perpendicular to its layers. In our tests on four layered semiconductors, that index less the one within the layers was 0.2 to 0.6 too high, so a large birefringence may be half the real one, and a small one many times too small or of the wrong sign. If p, d or f levels of Tl form a band edge, spin–orbit coupling mixes them, which can brighten a weak or forbidden transition, though not one that parity forbids, and can shrink the spread between polarisations.", "The onsets share the error of HSE06's gap. In our tests on 150 semiconductors to which it gave 1 to 4 eV, HSE06 missed the measured gap by 0.3 eV on average, and was up to about 1 eV too narrow in ionic ones.", "Coordinates of k are in the reciprocal axes of the conventional cell.", "The remaining notes are on the crystal's structure and ground state.", "The gap in r²SCAN+rVV10 is typically 20 to 30% too narrow, by our tests."], "structure": {"cell": {"a": 4.535, "b": 11.294, "c": 16.783, "beta": 98.77}, "sites": [["Tl", "4e", 0.1042, 0.1492, 0.376], ["Tl", "4e", 0.3847, 0.5617, 0.706], ["Se", "4e", 0.1255, 0.6762, 0.3122], ["Se", "4e", 0.2352, 0.1062, 0.9573], ["Se", "4e", 0.3098, 0.0588, 0.5871], ["O", "4e", 0.0658, 0.536, 0.9185], ["O", "4e", 0.0564, 0.5264, 0.5892], ["O", "4e", 0.0564, 0.0646, 0.2493], ["O", "4e", 0.0795, 0.2354, 0.9826], ["O", "4e", 0.1586, 0.7416, 0.7261], ["O", "4e", 0.3728, 0.1696, 0.8754], ["O", "4e", 0.3972, 0.1293, 0.6773], ["O", "4e", 0.4059, 0.5861, 0.1114], ["O", "4e", 0.4556, 0.6105, 0.3412]], "relaxed_in": "r²SCAN+rVV10", "starting_structure": "a measured one from the Crystallography Open Database"}, "values": {"refractive_index_at_long_wavelengths": 2.02, "electronic_permittivity": 4.07, "refractive_index_at_589_nm": 2.09, "refractive_index_at_589_nm_by_polarisation": {"at 38° from a": 2.02, "at 47° from c": 2.11, "along b": 2.13}, "birefringence_at_long_wavelengths": 0.101, "birefringence_at_589_nm": 0.106, "abbe_number": 19, "onset_of_direct_absorption_at_1_per_μm_eV": 3.81, "onset_above_band_gap_eV": 0.1, "onset_of_direct_absorption_at_10_per_μm_eV": 3.99, "direct_absorption_at_589_nm_per_μm": 0, "efficiency_of_an_ideal_solar_cell_0.5_μm_thick_by_direct_absorption_percent": 0.3}, "ground_state": {"method": "r²SCAN+rVV10", "program": "dft", "energy_above_hull_meV_per_atom": 0, "magnetic_order": "none"}, "notes_on_the_results": {"notes": ["Every transition is moved up by 0.92 eV, which makes the least direct gap 3.75 eV, as in HSE06. The band gap in HSE06 is 3.72 eV, and without phonons nothing is absorbed between the two.", "The transition across r²SCAN+rVV10's least direct gap, at a point near k = (0.39, 0, −0.27), is forbidden or nearly so: its Kane energy 2|p|²/m is under 0.01 eV. The first transition at that point whose mean Kane energy is 1 eV or more lies 1.09 eV higher.", "Some polarisation reaches 1 per μm at 3.80 eV, and at 3.89 eV all of them do, a spread of 0.09 eV. The first polarisation lies at 21° from c and the last at 36° from a, 84° apart.", "Up to 11 eV, the mean ε₂, smoothed by 0.1 eV, has peaks of 3.6 at 4.8 eV and 4.2 at 7.4 eV."]}, "run_times": {"this_property": ["HSE06 single point with band energies (56 atoms, 10 k-points, bands at 9 k-points): 1.7 min on 32 vCPUs (Intel Xeon).", "r²SCAN+rVV10 single point with independent-particle optics (56 atoms, 24 k-points, 432 bands, k·p interpolation between the k-points): 90 s on 16 vCPUs (AMD EPYC).", "r²SCAN+rVV10 single point with independent-particle optics (56 atoms, 24 k-points, 1 k-point for the optics, 90 empty bands): 34 s on 16 vCPUs (AMD EPYC).", "Together these used 89 vCPU-minutes."]}}